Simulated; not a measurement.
{"formula": "Y2CuAuO4", "space_group": "P-6m2", "property": "second-order optical susceptibility", "method": {"name": "r²SCAN perturbation theory to third order, for the electrons at low frequency with the ions held", "program": "The DFT code, with our own scripts for the figures over directions", "known_error": "In our tests on 17 crystals with gaps over 1.5 eV in r²SCAN, a main entry was typically 15% from the one measured with infrared light and at worst 3 times it, in NaNO₂, and small entries were far rougher."}, "notes": ["The response has local fields but no excitons, and keeps r²SCAN's own gap, which is about 3.1 eV on its k-mesh, though a mesh can miss the band edges.", "d is half of χ⁽²⁾, in Voigt's notation with x along a and z along c. Symmetry, and Kleinman's at low frequency, gives the entries that aren't listed, and all change sign in the inverted crystal.", "A powder's d is Kurtz and Perry's root mean square over orientations, which ignores phase matching. The largest d is a size, without its sign.", "Miller's ratio is the powder's d over the cube of the mean linear susceptibility.", "Copper's filled 3d levels lie too high in r²SCAN, which often makes the gap far too narrow, so the electrons' response may be several times too large.", "A direction in square brackets is a lattice vector's.", "The values leave out spin–orbit coupling.", "The remaining notes are on the crystal's structure and ground state.", "r²SCAN binds monovalent Cu in oxides too weakly against divalent Cu and the metal, by about 0.1 eV for each Cu atom in our test against measurement. So it makes Cu₂O unstable against CuO and Cu, though the real one is stable.", "r²SCAN puts Cu's and Ag's filled d levels too high, so such a compound's gap is typically 0.8 to 1.5 eV too narrow, and can close."], "values": {"powder_d_pm_per_V": 0.8, "largest_d_with_pump_and_harmonic_polarised_alike_pm_per_V": 1.16, "light_polarised_for_that_d": "along [1 −1 0]", "d_pm_per_V": {"d22": 1.16}, "refractive_indices_for_light_polarised": {"across c": 2.255, "along c": 2.12}, "miller_ratio_pm_per_V": 0.014}, "structure": {"cell": {"a": 3.545, "c": 11.691}, "sites": [["Y", "2g", 0, 0, 0.2421], ["Cu", "1c", "1/3", "2/3", 0], ["Au", "1f", "2/3", "1/3", 0.5], ["O", "2h", "1/3", "2/3", 0.1546], ["O", "2i", "2/3", "1/3", 0.3272]], "relaxed_in": "r²SCAN", "starting_structure": "a calculated one from the Open Quantum Materials Database"}, "ground_state": {"method": "r²SCAN", "program": "dft", "energy_above_hull_meV_per_atom": 95, "magnetic_order": "none"}, "run_times": {"this_property": ["r²SCAN DFPT Raman tensors and χ⁽²⁾ with their ground state (8 atoms, 98 k-points, 300-point k-mesh for the density and further k-points of its own for the field's response): 59 s on 16 vCPUs (Intel Xeon)."]}}